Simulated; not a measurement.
{"formula": "ScNiC", "space_group": "P4_2/mmc", "property": "relaxed structure and formation energy", "method": {"name": "r²SCAN", "program": "dft", "known_error": "On alloys and other crystals with few anions or none in our tests, it missed measured formation enthalpies by 0.05 eV per atom and volumes by 1.5% on average. Its competing phases and elements may have used any of our builds. Put on one zero, their energies agreed within 0.13 meV per atom in nine of ten, but about one magnetic run in fifty ended in another state."}, "notes": ["The hull is built from a list of measured and predicted phases of these elements, in the same method. Most of those were relaxed by a learned potential and then loosely by DFT, which in a few left the potential's cell as it was.", "In our tests the cohesive energies of 22 transition metals missed by 0.4 eV per atom on average, and a compound carries its elements' errors in proportion.", "The states at the Fermi level are averaged over about 0.1 eV.", "The formation energy is relative to hcp Sc (ferromagnetic in r²SCAN, unlike the real metal; the moments lower that metal by about 40 meV per Sc atom), ferromagnetic fcc Ni and graphite.", "Our list of phases has no other structure of this formula, so none was compared."], "values": {"formation_energy_eV_per_atom": -0.464, "energy_above_hull_meV_per_atom": 37, "cohesive_energy_eV_per_atom": 5.9, "band_gap_eV": 0.0, "states_at_fermi_level_per_eV_per_atom": 0.4, "unenhanced_sommerfeld_coefficient_mJ_per_K2_per_mol_of_atoms": 0.95, "density_g_per_cm3": 4.93, "volume_Å3_per_atom": 12.98, "magnetic_order": "none", "dimensions_of_bonding": 3, "is_polar": false, "nearest_neighbours_Å": {"Ni–C": 1.77, "Sc–C": 2.36}, "neighbours": {"Sc": "4 C at 2.36 Å, 8 Ni at 2.95 Å and 2 Sc at 3.12 Å [ScC₄ tetrahedron, angles 97 to 116°]", "Ni": "2 C at 1.77 Å (180° apart) and 8 Sc at 2.95 Å", "C": "2 Ni at 1.77 Å (180° apart) and 4 Sc at 2.36 Å [CNi₂Sc₄ octahedron, angles 83 to 97°]"}, "shortest_distances_of_other_pairs_Å": {"Ni–Ni": 3.12}, "lowest_mixture_of_other_formulas": [{"formula": "Sc4Ni2C5", "space_group": "Pmm2", "share_of_atoms": 0.733, "formation_energy_eV_per_atom": -0.539, "structure_is_by_analogy": true}, {"formula": "ScNi3", "space_group": "R-3m", "share_of_atoms": 0.267, "formation_energy_eV_per_atom": -0.401, "structure_is_by_analogy": true}], "energy_above_that_mixture_meV_per_atom": 37}, "structure": {"cell": {"a": 3.534, "c": 6.234}, "sites": [["Sc", "2e", 0, 0, 0.25], ["Ni", "2b", 0.5, 0.5, 0], ["C", "2c", 0, 0.5, 0]], "relaxed_in": "r²SCAN", "before_relaxation": {"source": "a guess, made by putting other elements into a structure that a learned potential had relaxed, and scaling its cell", "space_group": "P4_2/mmc", "cell": {"a": 3.453, "c": 6.56}, "sites": [["Sc", "2e", 0, 0, 0.25], ["Ni", "2b", 0.5, 0.5, 0], ["C", "2c", 0, 0.5, 0]]}}, "notes_on_the_results": {"notes": ["DFT reaches this structure both by itself and after a learned potential has taken the relaxation's first steps. No distortion of lower symmetry was looked for, except any that an order of spins or orbitals brings, so the crystal may be unstable against one.", "Through its 4 C, Sc shares edges with 2 Sc, and corners with 8 Sc (Sc–C–Sc 97 to 180°). That count leaves out Ni.", "No lower state came from starting with parallel or opposed spins."]}, "run_times": {"relaxation_and_ground_state": ["The learned potential PET-OMat, first guess at the structure, which DFT may not use (6 atoms): 11 s on 4 vCPUs (AMD EPYC).", "r²SCAN single point, 14 runs: from 6 s (6 atoms, 128 k-points, spin-polarised) to 31 s (12 atoms, 216 k-points, spin-polarised, light settings) on 4 vCPUs, summing to 2.5 min.", "r²SCAN relaxation, 2 runs (6 atoms, 5 steps): 7 s (192 k-points) and 9 s (486 k-points) on 4 vCPUs (AMD EPYC).", "r²SCAN single point with band energies (6 atoms, 576 k-points, bands at 270 k-points): 13 s on 4 vCPUs (Intel Xeon).", "Together these used 13 vCPU-minutes."]}}